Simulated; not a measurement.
{"formula": "SrCu3Zn", "space_group": "Imma", "property": "relaxed structure and formation energy", "method": {"name": "r²SCAN", "program": "dft", "known_error": "On alloys and other crystals with few anions or none in our tests, it missed measured formation enthalpies by 0.05 eV per atom and volumes by 1.5% on average. Its competing phases and elements may have used any of our builds. Put on one zero, their energies agreed within 0.13 meV per atom in nine of ten, but about one magnetic run in fifty ended in another state."}, "notes": ["A learned potential took the relaxation's first steps, and DFT finished it. No distortion of lower symmetry was looked for, except any that an order of spins or orbitals brings, so the crystal may be unstable against one.", "The hull is built from a list of measured and predicted phases of these elements, in the same method. Most of those were relaxed by a learned potential and then loosely by DFT, which in a few left the potential's cell as it was.", "In our tests the cohesive energies of 22 transition metals missed by 0.4 eV per atom on average, and a compound carries its elements' errors in proportion.", "The states at the Fermi level are averaged over about 0.1 eV.", "A label such as Cu1 counts that element's sites, in the structure's order.", "The formation energy is relative to fcc Sr (ferromagnetic in r²SCAN, unlike the real metal; the moments lower that metal by about 8 meV per Sr atom), fcc Cu and hcp Zn.", "Our list of phases has no other structure of this formula, so none was compared."], "values": {"formation_energy_eV_per_atom": -0.079, "energy_above_hull_meV_per_atom": 52, "cohesive_energy_eV_per_atom": 3.07, "band_gap_eV": 0.0, "states_at_fermi_level_per_eV_per_atom": 0.45, "unenhanced_sommerfeld_coefficient_mJ_per_K2_per_mol_of_atoms": 1.06, "density_g_per_cm3": 6.05, "volume_Å3_per_atom": 18.85, "magnetic_order": "none", "dimensions_of_bonding": 3, "is_polar": false, "nearest_neighbours_Å": {"Cu–Cu": 2.43, "Cu–Zn": 2.45, "Sr–Cu": 3.13}, "neighbours": {"Sr": "11 Cu at 3.13 to 3.48 Å, 4 Zn at 3.40 Å and 2 Sr at 4.05 Å", "Cu1": "6 Cu (4 at 2.43 and 2 at 2.81 Å), 2 Zn at 2.69 Å and 3 Sr (2 at 3.13 and 1 at 3.24 Å)", "Cu2": "4 Cu (2 at 2.43 and 2 at 2.48 Å), 2 Zn at 2.45 Å and 4 Sr (2 at 3.27 and 2 at 3.48 Å)", "Zn": "6 Cu (4 at 2.45 and 2 at 2.69 Å) and 4 Sr at 3.40 Å"}, "lowest_mixture_of_other_formulas": [{"formula": "SrCu2Zn", "space_group": "R-3m", "share_of_atoms": 0.72, "formation_energy_eV_per_atom": -0.161, "structure_is_from": "OQMD"}, {"formula": "SrCu13", "space_group": "Fm-3c", "share_of_atoms": 0.21, "formation_energy_eV_per_atom": -0.031, "structure_is_by_analogy": true}, {"formula": "SrCu9Zn4", "space_group": "I4/mcm", "share_of_atoms": 0.07, "formation_energy_eV_per_atom": -0.118, "structure_is_from": "Alexandria"}], "energy_above_that_mixture_meV_per_atom": 52}, "structure": {"cell": {"a": 4.957, "b": 9.098, "c": 8.359}, "sites": [["Sr", "4e", 0, 0.25, 0.4417], ["Cu", "4e", 0, 0.25, 0.829], ["Cu", "8g", 0.25, 0.5321, 0.25], ["Zn", "4a", 0, 0, 0]], "relaxed_in": "r²SCAN", "before_relaxation": {"source": "a calculated one from the Alexandria database", "space_group": "Imma", "cell": {"a": 4.975, "b": 9.14, "c": 8.573}, "sites": [["Sr", "4e", 0, 0.25, 0.4433], ["Cu", "4e", 0, 0.25, 0.8279], ["Cu", "8g", 0.25, 0.5273, 0.25], ["Zn", "4a", 0, 0, 0]]}}, "notes_on_the_results": {"notes": ["No lower state came from starting with parallel spins."]}, "run_times": {"relaxation_and_ground_state": ["The learned potential PET-MAD, first guess at the structure, which DFT may not use (10 atoms): 22 s on 4 vCPUs (AMD EPYC).", "r²SCAN single point, 5 runs (10 atoms): from 15 s (180 k-points, light settings) to 41 s (500 k-points) on 4 vCPUs (Intel Xeon), summing to 2.2 min.", "r²SCAN relaxation (10 atoms, 256 k-points, 5 steps): 13 s on 16 vCPUs (Intel Xeon).", "r²SCAN single point with band energies (10 atoms, 256 k-points, bands at 228 k-points): 28 s on 16 vCPUs (Intel Xeon).", "Together these used 21 vCPU-minutes."]}}